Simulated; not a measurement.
{"formula": "NaYb2F7", "space_group": "Cmm2", "property": "magnetic ground state among collinear orders", "method": {"name": "r²SCAN", "program": "dft", "known_error": "On compounds of Ce, Yb and the actinides in our tests, it told rightly whether a magnet has a net moment or is an antiferromagnet in 29 of 41, and gave moments to 30 of 43 that have no magnetic order. Its competing phases and elements may have used any of our builds. Put on one zero, their energies agreed within 0.13 meV per atom in nine of ten, but about one magnetic run in fifty ended in another state."}, "notes": ["The moments are spins alone, and a site's is that within a sphere whose radius is about 0.4 of its atom's shortest bond.", "The values with spin–orbit coupling rest on a further run, with no atom moved and the spins started along c. All the others leave it out.", "r²SCAN binds trivalent Yb too weakly, by about 0.6 eV for each Yb atom beyond its usual error, and divalent YbCl₂ by 0.4, in our tests against measurement. It also puts Yb's filled 4f levels too high, which narrows the gap of a compound of divalent Yb or closes it.", "Beside the open 4f shell of trivalent Ce, Eu or Yb, the gap in r²SCAN usually opens at the 4f levels, and was 4 to 8 times too narrow in our tests on five oxides.", "With spin–orbit coupling a gap in r²SCAN is usually too narrow, so it needn't be nearer the real one than the gap without."], "caution": "Some of these results are doubtful; see the notes after them.", "values": {"magnetic_order": "antiferromagnetic", "kind_of_order_is_decided_in_this_method": false, "net_moment_μB_per_formula_unit": 0.0, "site_moments_μB": {"Yb": [0.97, -0.97]}, "with_spin_orbit": {"sizes_of_spin_moments_μB": {"Yb": 0.89}}, "without_it_on_the_same_k_points": {"sizes_of_spin_moments_μB": {"Yb": 0.97}}, "list_of_orders": [{"order": "the ground state's order (spins opposed in half of the Yb–Yb pairs at 3.71 Å, none at 4.28 Å and none at 4.34 Å)", "energy_meV_per_magnetic_atom": -15.2}, {"order": "spins opposed in half of the Yb–Yb pairs at 3.71 Å, none at 4.28 Å and all at 4.34 Å", "energy_meV_per_magnetic_atom": -15.0}, {"order": "spins opposed in half of the Yb–Yb pairs at 3.71 Å, all at 4.28 Å and none at 4.34 Å", "energy_meV_per_magnetic_atom": -14.9}, {"order": "spins opposed in half of the Yb–Yb pairs at 3.71 Å, all at 4.28 Å and all at 4.34 Å", "energy_meV_per_magnetic_atom": -14.8}, {"order": "parallel spins", "energy_meV_per_magnetic_atom": 0}]}, "structure": {"cell": {"a": 6.909, "b": 11.42, "c": 4.286}, "sites": [["Na", "2a", 0, 0, 0], ["Yb", "4e", 0, 0.3099, 0.1109], ["F", "2b", 0, 0.5, 0.1041], ["F", "4e", 0, 0.3031, 0.6103], ["F", "8f", 0.1879, 0.1487, 0.1054]], "relaxed_in": "r²SCAN", "starting_structure": "a guess, made by putting other elements into another crystal's structure, and relaxing or resizing it with learned potentials"}, "ground_state": {"method": "r²SCAN", "program": "dft", "energy_above_hull_meV_per_atom": 57}, "notes_on_the_results": {"notes": ["By their coarse meshes of k-points, the list's energies can be several meV off.", "The magnetic order is undecided, since the states that were compared may fill their orbitals differently. The values are for the one that ends lowest. Spins are opposed in half of the Yb–Yb pairs at 3.72 Å and in none at 4.29 Å. The spins form (110) layers 2.2 to 3.7 Å apart, two up and two down. The pairs that F bridges at over 140° are Yb–F–Yb at 4.29 Å (176°) and 4.34 Å (178°), all parallel.", "This is the lowest state found from 13 collinear starts. The list's distances and energies, per Yb, are from rougher runs with fewer k-points, on the structure relaxed from parallel spins. With the two compared states relaxed and with the full k-points, this state lies 16.6 meV per Yb below parallel spins. The list leaves out further states, from +0.1 up.", "In our runs on such 4f spins, the parallel order and the best opposed one mostly lie within a few meV, so a difference this large probably comes from another filling of the 4f orbitals. So the order is in doubt."]}}